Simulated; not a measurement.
{"formula": "In5I5Br", "space_group": "C2/m", "property": "relaxed structure and formation energy", "method": {"name": "r²SCAN+rVV10", "program": "our DFT code"}, "notes": ["A learned potential took the relaxation's first steps, and DFT finished it. No distortion of lower symmetry was looked for, except any that an order of spins or orbitals brings, so the crystal may be unstable against one.", "The values with spin–orbit coupling rest on a further run, with no atom moved. All the others leave it out. In our tests on six compounds, our DFT code and VASP differed by 0.01 eV per atom on average in the coupling's effect on the formation energy.", "The hull is built from a list of measured and predicted phases of these elements, in the same method. Most of those were relaxed by a learned potential and then loosely by DFT, which in a few left the potential's cell as it was.", "The states at the Fermi level are averaged over about 0.1 eV.", "A label such as In1 counts that element's sites, in the structure's order.", "The formation energy is relative to fcc In, solid I₂ and solid Br₂.", "Our list of phases has no other structure of this formula, so none was compared."], "structure": {"cell": {"a": 14.831, "b": 6.526, "c": 9.364, "beta": 108.29}, "sites": [["In", "2a", 0, 0, 0], ["In", "4i", 0.3415, 0, 0.6695], ["In", "4i", 0.3425, 0, 0.1739], ["I", "2d", 0, 0.5, 0.5], ["I", "4i", 0.1689, 0, 0.8299], ["I", "4i", 0.1714, 0, 0.34], ["Br", "2b", 0, 0.5, 0]], "relaxed_in": "r²SCAN+rVV10", "before_relaxation": {"source": "a calculated one from the Alexandria database", "space_group": "C2/m", "cell": {"a": 15.226, "b": 6.66, "c": 9.606, "beta": 108.43}, "sites": [["In", "2a", 0, 0, 0], ["In", "4i", 0.34, 0, 0.6676], ["In", "4i", 0.3447, 0, 0.1759], ["I", "2d", 0, 0.5, 0.5], ["I", "4i", 0.1723, 0, 0.8395], ["I", "4i", 0.1757, 0, 0.3341], ["Br", "2b", 0, 0.5, 0]]}}, "values": {"formation_energy_eV_per_atom": -0.497, "energy_above_hull_meV_per_atom": 90, "cohesive_energy_eV_per_atom": 2.5, "band_gap_eV": 0.0, "states_at_fermi_level_per_eV_per_atom": 0.26, "unenhanced_sommerfeld_coefficient_mJ_per_K2_per_mol_of_atoms": 0.61, "density_g_per_cm3": 4.97, "volume_Å3_per_atom": 39.11, "magnetic_order": "none", "formation_energy_with_spin_orbit_eV_per_atom": -0.484, "band_gap_with_spin_orbit_eV": 0.0, "states_at_fermi_level_with_spin_orbit_per_eV_per_atom": 0.26, "dimensions_of_bonding": 3, "is_polar": false, "nearest_neighbours_Å": {"In–I": 3.21, "In–Br": 3.24}, "neighbours": {"In1": "2 Br at 3.26 Å and 4 I (2 at 3.36 and 2 at 3.39 Å) [InBr₂I₄ octahedron]", "In2 and In3": "5 I at 3.21 to 3.43 Å and 1 Br at 3.24 to 3.25 Å [InI₅Br octahedron]", "I1": "4 In (2 at 3.21 and 2 at 3.22 Å)", "I2 and I3": "5 In at 3.27 to 3.43 Å", "Br": "6 In (2 at 3.24, 2 at 3.25 and 2 at 3.26 Å)"}, "lowest_mixture_of_other_formulas": [{"formula": "InI", "space_group": "Cmcm", "share_of_atoms": 0.727, "formation_energy_eV_per_atom": -0.522, "structure_is_from": "the Materials Project"}, {"formula": "In2I3", "space_group": "P2_12_12_1", "share_of_atoms": 0.151, "formation_energy_eV_per_atom": -0.566, "structure_is_by_analogy": true}, {"formula": "InBr3", "space_group": "C2/m", "share_of_atoms": 0.121, "formation_energy_eV_per_atom": -1.007, "structure_is_from": "the Materials Project"}], "energy_above_that_mixture_meV_per_atom": 90}, "notes_on_the_results": {"notes": ["Through its 4 I and 2 Br, In1 shares edges with 10 In, and corners with 6 In (In–Br/I–In 178 to 180°). Through its 5 I and 1 Br, In2 shares edges with 9 In, and corners with 6 In (In–I/Br–In 174 to 180°). Through its 5 I and 1 Br, In3 shares edges with 10 In, and corners with 4 In (In–I/Br–In 174 to 180°).", "No moments survive from a start with parallel spins.", "Its Fermi level lies about 0.7 eV below a gap of about 0.8 eV, with 1 hole between them for every 11 atoms."], "on_the_method": {"known_error": "On compounds with a large volume per atom in our tests, it missed measured formation enthalpies by 0.06 eV per atom and volumes by 1.7% on average. Its competing phases and elements may have used any of our builds. Put on one zero, their energies agreed within 0.13 meV per atom in nine of ten, but about one magnetic run in fifty ended in another state."}}, "run_times": {"relaxation_and_ground_state": ["The learned potential PET-MAD, first guess at the structure, which DFT may not use (11 atoms): 12 s on 4 vCPUs (AMD EPYC).", "Our DFT code, r²SCAN+rVV10 single point, 2 runs (11 atoms): 26 s (50 k-points, light settings) and 53 s (30 k-points, spin-polarised) on 4 vCPUs (Intel Xeon).", "Our DFT code, r²SCAN+rVV10 single point (11 atoms, 50 k-points, spin-polarised, light settings): 11 s on 16 vCPUs (Intel Xeon).", "Our DFT code, r²SCAN+rVV10 relaxation, 2 runs (11 atoms): 34 s (240 k-points, 4 steps) and 40 s (108 k-points, 7 steps) on 16 vCPUs (Intel Xeon).", "Our DFT code, r²SCAN+rVV10 single point with band energies (11 atoms, 120 k-points, bands at 154 k-points): 32 s on 16 vCPUs (Intel Xeon).", "Our DFT code, r²SCAN+rVV10 single point with density of states (11 atoms, 50 k-points, 400-point k-mesh for the density of states): 18 s on 16 vCPUs (Intel Xeon).", "Our DFT code, r²SCAN+rVV10+SOC single point with density of states (11 atoms, 50 k-points, 400-point k-mesh for the density of states): 67 s on 16 vCPUs (Intel Xeon).", "Together these used 60 vCPU-minutes."]}}